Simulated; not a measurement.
{"formula": "Ni2SiO4", "space_group": "Pnma", "property": "infrared spectrum", "method": {"name": "r²SCAN+U (U = 2.4 eV on Ni), from the harmonic vibrations at Γ and the Born charges, with those charges from Berry phases, and with the electronic permittivity in HSE06", "program": "dft", "known_error": "In our tests of r²SCAN on 200 measured infrared and Raman lines of 41 crystals, half of the frequencies were within 1.6% and nine in ten within 7%, soft ones worst, but no intensity was compared with a measurement; none of those tests was on a magnet."}, "notes": ["In our tests HSE06's electronic permittivity was 5% below the measured one in MnO, and 7 to 25% below PBEsol+U's in four oxides.", "By symmetry, the optical modes are 11Ag + 7B1g + 11B2g + 7B3g, seen in Raman spectra alone; 13B1u + 9B2u + 13B3u, seen in infrared spectra alone; and 10Au, seen in neither.", "The magnetic order has less symmetry than the atoms, and the modes are averaged over its domains, so any splitting that it causes is left out.", "The lines are at their harmonic, transverse frequencies. Stability away from Γ wasn't calculated. Intensities are areas, averaged over directions and for a mole of the formula as it's written. A relative one has the largest as 100, and is null where symmetry forbids the line. Brackets give the direction of the field that is absorbed. Only the main shares of the kinetic energy are given. A line with no motion named may still stretch bonds.", "The remaining notes are on the crystal's structure and ground state.", "In our tests on oxides of divalent Mn or Ni, the gap in r²SCAN with a U was mostly too narrow, by up to 1.8 eV.", "r²SCAN+U can choose the wrong magnetic order, or give one to a crystal that really has none."], "caution": "Some of these results are doubtful; see the notes after them.", "values": {"infrared_active_lines": 35, "strongest_line_cm-1": 953, "its_intensity_km_per_mol": 756, "total_intensity_km_per_mol": 3996, "highest_polar_longitudinal_frequency_cm-1": 1047, "lines": [{"frequency_cm-1": 98, "symmetry": "Au", "relative_intensity": null, "raman_active": false, "kinetic_energy": "Ni 58%, O 29%"}, {"frequency_cm-1": 121, "symmetry": "B3u (∥ a)", "relative_intensity": 0, "raman_active": false, "kinetic_energy": "Ni 56%, O 29%, Si 16%"}, {"frequency_cm-1": 137, "symmetry": "B3g", "relative_intensity": null, "raman_active": true, "kinetic_energy": "Ni 74%, O 20%"}, {"frequency_cm-1": 145, "symmetry": "Ag", "relative_intensity": null, "raman_active": true, "kinetic_energy": "Ni 75%, O 19%"}, {"frequency_cm-1": 159, "symmetry": "B2u (∥ b)", "relative_intensity": 0, "raman_active": false, "kinetic_energy": "Ni 89%"}, {"frequency_cm-1": 160, "symmetry": "Au", "relative_intensity": null, "raman_active": false, "kinetic_energy": "Ni 75%, O 20%"}, {"frequency_cm-1": 173, "symmetry": "B1u (∥ c)", "relative_intensity": 0, "raman_active": false, "kinetic_energy": "Ni 79%, O 17%"}, {"frequency_cm-1": 181, "symmetry": "B1g", "relative_intensity": null, "raman_active": true, "kinetic_energy": "Ni 68%, O 21%"}, {"frequency_cm-1": 184, "symmetry": "Au", "relative_intensity": null, "raman_active": false, "kinetic_energy": "Ni 85%"}, {"frequency_cm-1": 186, "symmetry": "B2g", "relative_intensity": null, "raman_active": true, "kinetic_energy": "Ni 81%"}, {"frequency_cm-1": 195, "symmetry": "Ag", "relative_intensity": null, "raman_active": true, "kinetic_energy": "Ni 70%, O 16%"}, {"frequency_cm-1": 198, "symmetry": "B2u (∥ b)", "relative_intensity": 0, "raman_active": false, "kinetic_energy": "Ni 95%"}, {"frequency_cm-1": 199, "symmetry": "B1u (∥ c)", "relative_intensity": 0, "raman_active": false, "kinetic_energy": "Ni 91%"}, {"frequency_cm-1": 203, "symmetry": "B3u (∥ a)", "relative_intensity": 0, "raman_active": false, "kinetic_energy": "Ni 93%"}, {"frequency_cm-1": 210, "symmetry": "B1u (∥ c)", "relative_intensity": 0, "raman_active": false, "kinetic_energy": "Ni 91%"}, {"frequency_cm-1": 219, "symmetry": "B2u (∥ b)", "relative_intensity": 2, "raman_active": false, "kinetic_energy": "Ni 86%"}, {"frequency_cm-1": 219, "symmetry": "B2g", "relative_intensity": null, "raman_active": true, "kinetic_energy": "Ni 53%, O 33%"}, {"frequency_cm-1": 223, "symmetry": "Au", "relative_intensity": null, "raman_active": false, "kinetic_energy": "Ni 94%"}, {"frequency_cm-1": 229, "symmetry": "B3u (∥ a)", "relative_intensity": 0, "raman_active": false, "kinetic_energy": "Ni 86%"}, {"frequency_cm-1": 255, "symmetry": "B3g", "relative_intensity": null, "raman_active": true, "kinetic_energy": "O 91%", "motion": "turns SiO₄ groups"}, {"frequency_cm-1": 255, "symmetry": "B1u (∥ c)", "relative_intensity": 0, "raman_active": false, "kinetic_energy": "Ni 57%, Si 22%, O 21%"}, {"frequency_cm-1": 271, "symmetry": "B1g", "relative_intensity": null, "raman_active": true, "kinetic_energy": "O 78%, Ni 21%", "motion": "turns SiO₄ groups"}, {"frequency_cm-1": 276, "symmetry": "Ag", "relative_intensity": null, "raman_active": true, "kinetic_energy": "O 46%, Si 28%, Ni 26%", "motion": "shifts SiO₄ groups"}, {"frequency_cm-1": 280, "symmetry": "B3u (∥ a)", "relative_intensity": 3, "raman_active": false, "kinetic_energy": "Ni 88%"}, {"frequency_cm-1": 293, "symmetry": "B2g", "relative_intensity": null, "raman_active": true, "kinetic_energy": "Ni 41%, Si 31%, O 28%"}, {"frequency_cm-1": 299, "symmetry": "B1g", "relative_intensity": null, "raman_active": true, "kinetic_energy": "O 60%, Si 32%", "motion": "shifts SiO₄ groups"}, {"frequency_cm-1": 300, "symmetry": "Ag", "relative_intensity": null, "raman_active": true, "kinetic_energy": "O 54%, Si 27%, Ni 20%", "motion": "shifts SiO₄ groups"}, {"frequency_cm-1": 304, "symmetry": "B3g", "relative_intensity": null, "raman_active": true, "kinetic_energy": "O 44%, Si 38%, Ni 18%", "motion": "shifts SiO₄ groups"}, {"frequency_cm-1": 309, "symmetry": "B2u (∥ b)", "relative_intensity": 13, "raman_active": false, "kinetic_energy": "O 69%, Ni 27%", "motion": "turns SiO₄ groups"}, {"frequency_cm-1": 310, "symmetry": "Au", "relative_intensity": null, "raman_active": false, "kinetic_energy": "O 61%, Ni 37%", "motion": "stretches Ni–O"}, {"frequency_cm-1": 313, "symmetry": "B2g", "relative_intensity": null, "raman_active": true, "kinetic_energy": "O 57%, Si 30%", "motion": "shifts SiO₄ groups"}, {"frequency_cm-1": 314, "symmetry": "B3u (∥ a)", "relative_intensity": 32, "raman_active": false, "kinetic_energy": "Ni 52%, O 34%", "motion": "stretches Ni–O"}, {"frequency_cm-1": 333, "symmetry": "B1u (∥ c)", "relative_intensity": 22, "raman_active": false, "kinetic_energy": "Ni 49%, O 32%, Si 20%"}, {"frequency_cm-1": 340, "symmetry": "B2u (∥ b)", "relative_intensity": 14, "raman_active": false, "kinetic_energy": "O 48%, Ni 36%, Si 16%", "motion": "stretches Ni–O"}, {"frequency_cm-1": 346, "symmetry": "Ag", "relative_intensity": null, "raman_active": true, "kinetic_energy": "O 95%", "motion": "turns SiO₄ groups"}, {"frequency_cm-1": 348, "symmetry": "Au", "relative_intensity": null, "raman_active": false, "kinetic_energy": "O 52%, Ni 35%", "motion": "stretches Ni–O"}, {"frequency_cm-1": 361, "symmetry": "B2g", "relative_intensity": null, "raman_active": true, "kinetic_energy": "O 99%", "motion": "turns SiO₄ groups"}, {"frequency_cm-1": 362, "symmetry": "B1g", "relative_intensity": null, "raman_active": true, "kinetic_energy": "O 97%", "motion": "turns SiO₄ groups"}, {"frequency_cm-1": 366, "symmetry": "B3u (∥ a)", "relative_intensity": 2, "raman_active": false, "kinetic_energy": "Ni 53%, O 38%", "motion": "stretches Ni–O"}, {"frequency_cm-1": 367, "symmetry": "B1u (∥ c)", "relative_intensity": 28, "raman_active": false, "kinetic_energy": "Ni 56%, O 29%, Si 15%", "motion": "stretches Ni–O"}, {"frequency_cm-1": 368, "symmetry": "B3g", "relative_intensity": null, "raman_active": true, "kinetic_energy": "O 100%", "motion": "turns SiO₄ groups"}, {"frequency_cm-1": 376, "symmetry": "Au", "relative_intensity": null, "raman_active": false, "kinetic_energy": "O 94%", "motion": "turns SiO₄ groups"}, {"frequency_cm-1": 381, "symmetry": "B1u (∥ c)", "relative_intensity": 0, "raman_active": false, "kinetic_energy": "O 92%", "motion": "turns SiO₄ groups"}, {"frequency_cm-1": 393, "symmetry": "B3u (∥ a)", "relative_intensity": 2, "raman_active": false, "kinetic_energy": "O 94%", "motion": "turns SiO₄ groups"}, {"frequency_cm-1": 404, "symmetry": "B2u (∥ b)", "relative_intensity": 5, "raman_active": false, "kinetic_energy": "O 95%", "motion": "turns SiO₄ groups"}, {"frequency_cm-1": 419, "symmetry": "B1g", "relative_intensity": null, "raman_active": true, "kinetic_energy": "O 99%", "motion": "bends SiO₄ groups"}, {"frequency_cm-1": 420, "symmetry": "Ag", "relative_intensity": null, "raman_active": true, "kinetic_energy": "O 91%", "motion": "bends SiO₄ groups"}, {"frequency_cm-1": 425, "symmetry": "B2g", "relative_intensity": null, "raman_active": true, "kinetic_energy": "O 95%", "motion": "bends SiO₄ groups"}, {"frequency_cm-1": 442, "symmetry": "B3g", "relative_intensity": null, "raman_active": true, "kinetic_energy": "O 98%", "motion": "bends SiO₄ groups"}, {"frequency_cm-1": 463, "symmetry": "Au", "relative_intensity": null, "raman_active": false, "kinetic_energy": "O 91%", "motion": "bends SiO₄ groups"}, {"frequency_cm-1": 465, "symmetry": "B2u (∥ b)", "relative_intensity": 2, "raman_active": false, "kinetic_energy": "O 94%", "motion": "bends SiO₄ groups"}, {"frequency_cm-1": 470, "symmetry": "B1u (∥ c)", "relative_intensity": 0, "raman_active": false, "kinetic_energy": "O 90%", "motion": "bends SiO₄ groups"}, {"frequency_cm-1": 472, "symmetry": "B2u (∥ b)", "relative_intensity": 43, "raman_active": false, "kinetic_energy": "O 78%, Si 18%", "motion": "bends SiO₄ groups"}, {"frequency_cm-1": 473, "symmetry": "Au", "relative_intensity": null, "raman_active": false, "kinetic_energy": "O 80%, Si 17%", "motion": "bends SiO₄ groups"}, {"frequency_cm-1": 483, "symmetry": "B3u (∥ a)", "relative_intensity": 29, "raman_active": false, "kinetic_energy": "O 83%", "motion": "bends SiO₄ groups"}, {"frequency_cm-1": 505, "symmetry": "B3u (∥ a)", "relative_intensity": 8, "raman_active": false, "kinetic_energy": "O 83%", "motion": "bends SiO₄ groups"}, {"frequency_cm-1": 512, "symmetry": "B1u (∥ c)", "relative_intensity": 2, "raman_active": false, "kinetic_energy": "O 91%", "motion": "bends SiO₄ groups"}, {"frequency_cm-1": 518, "symmetry": "Ag", "relative_intensity": null, "raman_active": true, "kinetic_energy": "O 86%", "motion": "bends SiO₄ groups"}, {"frequency_cm-1": 552, "symmetry": "B2g", "relative_intensity": null, "raman_active": true, "kinetic_energy": "O 85%", "motion": "bends SiO₄ groups"}, {"frequency_cm-1": 558, "symmetry": "B1u (∥ c)", "relative_intensity": 46, "raman_active": false, "kinetic_energy": "O 71%, Si 28%", "motion": "bends SiO₄ groups"}, {"frequency_cm-1": 560, "symmetry": "B3g", "relative_intensity": null, "raman_active": true, "kinetic_energy": "O 89%", "motion": "bends SiO₄ groups"}, {"frequency_cm-1": 563, "symmetry": "B1g", "relative_intensity": null, "raman_active": true, "kinetic_energy": "O 89%", "motion": "bends SiO₄ groups"}, {"frequency_cm-1": 574, "symmetry": "B3u (∥ a)", "relative_intensity": 0, "raman_active": false, "kinetic_energy": "O 71%, Si 25%", "motion": "bends SiO₄ groups"}, {"frequency_cm-1": 586, "symmetry": "Ag", "relative_intensity": null, "raman_active": true, "kinetic_energy": "O 76%, Si 23%", "motion": "bends SiO₄ groups"}, {"frequency_cm-1": 603, "symmetry": "B2g", "relative_intensity": null, "raman_active": true, "kinetic_energy": "O 77%, Si 22%", "motion": "bends SiO₄ groups"}, {"frequency_cm-1": 821, "symmetry": "Ag", "relative_intensity": null, "raman_active": true, "kinetic_energy": "O 90%", "motion": "stretches Si–O"}, {"frequency_cm-1": 822, "symmetry": "B1u (∥ c)", "relative_intensity": 3, "raman_active": false, "kinetic_energy": "O 99%", "motion": "stretches Si–O symmetrically"}, {"frequency_cm-1": 824, "symmetry": "B3u (∥ a)", "relative_intensity": 6, "raman_active": false, "kinetic_energy": "O 97%", "motion": "stretches Si–O symmetrically"}, {"frequency_cm-1": 827, "symmetry": "B2g", "relative_intensity": null, "raman_active": true, "kinetic_energy": "O 91%", "motion": "stretches Si–O"}, {"frequency_cm-1": 843, "symmetry": "Ag", "relative_intensity": null, "raman_active": true, "kinetic_energy": "O 69%, Si 31%", "motion": "stretches Si–O antisymmetrically"}, {"frequency_cm-1": 849, "symmetry": "B2g", "relative_intensity": null, "raman_active": true, "kinetic_energy": "O 67%, Si 33%", "motion": "stretches Si–O antisymmetrically"}, {"frequency_cm-1": 856, "symmetry": "B3u (∥ a)", "relative_intensity": 67, "raman_active": false, "kinetic_energy": "O 66%, Si 33%", "motion": "stretches Si–O antisymmetrically"}, {"frequency_cm-1": 866, "symmetry": "B2u (∥ b)", "relative_intensity": 88, "raman_active": false, "kinetic_energy": "O 61%, Si 39%", "motion": "stretches Si–O antisymmetrically"}, {"frequency_cm-1": 873, "symmetry": "B3g", "relative_intensity": null, "raman_active": true, "kinetic_energy": "O 57%, Si 43%", "motion": "stretches Si–O antisymmetrically"}, {"frequency_cm-1": 882, "symmetry": "Au", "relative_intensity": null, "raman_active": false, "kinetic_energy": "O 59%, Si 40%", "motion": "stretches Si–O antisymmetrically"}, {"frequency_cm-1": 892, "symmetry": "B1g", "relative_intensity": null, "raman_active": true, "kinetic_energy": "O 56%, Si 44%", "motion": "stretches Si–O antisymmetrically"}, {"frequency_cm-1": 922, "symmetry": "B1u (∥ c)", "relative_intensity": 7, "raman_active": false, "kinetic_energy": "O 60%, Si 39%", "motion": "stretches Si–O antisymmetrically"}, {"frequency_cm-1": 953, "symmetry": "B1u (∥ c)", "relative_intensity": 100, "raman_active": false, "kinetic_energy": "O 56%, Si 43%", "motion": "stretches Si–O antisymmetrically"}, {"frequency_cm-1": 953, "symmetry": "Ag", "relative_intensity": null, "raman_active": true, "kinetic_energy": "O 58%, Si 42%", "motion": "stretches Si–O antisymmetrically"}, {"frequency_cm-1": 959, "symmetry": "B3u (∥ a)", "relative_intensity": 1, "raman_active": false, "kinetic_energy": "O 56%, Si 44%", "motion": "stretches Si–O antisymmetrically"}, {"frequency_cm-1": 962, "symmetry": "B2g", "relative_intensity": null, "raman_active": true, "kinetic_energy": "O 58%, Si 42%", "motion": "stretches Si–O antisymmetrically"}]}, "structure": {"cell": {"a": 10.139, "b": 5.92, "c": 4.735}, "sites": [["Ni", "4a", 0, 0, 0], ["Ni", "4c", 0.2268, 0.25, 0.4928], ["Si", "4c", 0.4058, 0.25, 0.9267], ["O", "4c", 0.055, 0.25, 0.7171], ["O", "4c", 0.4065, 0.25, 0.2683], ["O", "8d", 0.163, 0.5301, 0.2744]], "relaxed_in": "r²SCAN+U (U = 2.4 eV on Ni)", "starting_structure": "a measured one from the Crystallography Open Database"}, "ground_state": {"method": "r²SCAN+U", "program": "dft", "energy_above_hull_meV_per_atom": 0, "magnetic_order": "antiferromagnetic"}, "notes_on_the_results": {"notes": ["The second strongest line, at 866 cm⁻¹, is 88% as strong as the strongest, so a small error could make them change places.", "The Born charges, as means over directions and each element's atoms, are 2.08 for Ni, 3.15 for Si and −1.83 for O."]}, "run_times": {"this_property": ["r²SCAN+U finite-difference Γ-point phonons with their ground state (56 atoms, 16 k-points, spin-polarised): 2.6 h on 16 vCPUs (AMD EPYC).", "r²SCAN+U single point with Berry-phase polarisation, 51 runs (56 atoms, 36 k-points, spin-polarised): 4.5 to 11 min each on 16 vCPUs (AMD EPYC), summing to 7.5 h.", "HSE06 single point (56 atoms, 8 k-points, spin-polarised): 21 min on 16 vCPUs (AMD EPYC).", "HSE06 DFPT permittivity and Born charges with their ground state (56 atoms, 8 k-points, spin-polarised): 34 min on 32 vCPUs (AMD EPYC).", "Together these used 185 vCPU-hours."]}}